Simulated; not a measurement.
{"material": "amorphous SiO₂/largely crystalline HfO₂ with an oxide layer of 50% Ta and 50% V", "family": "dipole layers between amorphous silica and largely crystalline hafnia", "design": {"dopant": "Ta", "codopant": "V", "share": 50}, "added_cations_1e14_per_cm2": {"Ta": 3.63, "V": 3.63}, "method": "Learned potentials made this structure. NEP89 quenched the two films, and PET-MAD relaxed them, and then, with every mass set to 25 u, melted the middle of the stack at 5000 K, held it at 3200 K for 4.5 ps, cooled it to 1400 K in 9 ps and then to 100 K, and relaxed it. r²SCAN at 500 eV (PAW, Γ point, dipole correction) then relaxed it for up to 12 steps, towards 0.12 eV/Å. Atoms tagged 0 stayed where the potentials put them, and those tagged 2 moved as one body. The undoped stacks' and crystalline oxides' values were calculated beforehand in the DFT code, with the same PAW files. A threshold shift is the vacuum step of a blank, which is the same stack with a layer of HfO₂, less this stack's.", "check_against_measurements": "This method missed its check: for six elements, differences between mean shifts were 0.32 V off, where 0.25 was allowed and predicting no change gives 0.44. That supports a large change's direction, and not its size. The other quantities are unchecked. No measured shift was compared for V.", "limits": "There is no silicon channel, gate metal or fixed charge, and the layer was put at the interface by hand. The potentials have no explicit long-range electrostatics. PET-MAD's energies favour large dipoles more than r²SCAN's do, so it probably exaggerates differences between layers. The slab's free faces can set its gap. The melt's height is fixed by an assumed volume for each oxide, which the added thickness mostly repeats.", "note": "This is one small glass. Its step scatters from glass to glass by 0.6 to 1.2 V, depending on the layer, so only the mean of many is a prediction. A state's shares are as the DFT code divides it among the atoms, and another division would give other shares.", "zero_of_the_shifts": "The blank only adds HfO₂ to HfO₂, which should shift nothing, yet its vacuum step lies 0.26 ± 0.05 V from that of the stack with no layer, for an unknown cause. So the zero of these shifts is unsure by about that much, and those from the blank were mostly more negative than the measured ones.", "threshold_shift_of_all_cells_V": {"mean": -0.324, "standard_error": 0.056, "cells": 124, "mean_from_the_stack_with_no_layer": -0.07}, "r2SCAN": {"vacuum_step_hafnia_less_silica_eV": -1.578, "slab_gap_eV": 2.506, "highest_filled_state_shares": {"O": 0.95, "Si": 0.0, "Hf": 0.04, "V": 0.01, "Ta": 0.0}, "lowest_empty_state_shares": {"O": 0.29, "Si": 0.01, "Hf": 0.01, "V": 0.64, "Ta": 0.05}, "threshold_shift_V": 0.312, "largest_force_left_eV_per_angstrom": 0.108, "dopants": {"Ta": {"effective_coordination_number": 5.23, "oxygen_bond_angstrom": 1.964, "share_of_its_oxygens_on_Si": 0.05, "share_of_its_oxygens_on_Hf": 0.8}, "V": {"effective_coordination_number": 3.71, "oxygen_bond_angstrom": 1.699, "share_of_its_oxygens_on_Si": 0.44, "share_of_its_oxygens_on_Hf": 0.38}}, "Si_O_Si_bridges": 43, "oxygens_on_one_Si": 10, "O_O_bonds": 0}, "structure_from_the_learned_potentials": {"cell_angstrom": [10.5, 10.5, 30.0], "elements": "O O Si O O O O O O Si Si O Si Si Si O O O Si O O O Si O O O Si Si O O Si O O O Si O Si O O Si O O O O O Si O Si O Si Si O O Si Si Si O O O O O Si O O O O Si Si O O O O Hf O O Hf Hf O O Hf O O O Hf O O O O O O O O O Hf O O O Hf Hf O O Hf O Hf O O Hf O Hf O Hf O O O Hf O Hf Hf O O O O O Hf Hf O Hf Hf Hf Hf O O O O O O Hf O O O O Hf O O O O O O V O O O O O O V O O O V Ta O V O O O O Ta O O Ta Ta", "tags": "0111101110000010111110111110000101101110001000100110001101101110110101012112212111112221121122221122211112222121211112222211211211111122112222221111111111111111111111111111", "positions_angstrom": [[4.499, 5.243, 8.192], [1.89, 2.522, 9.935], [6.52, 5.555, 11.73], [7.359, 8.736, 14.176], [3.382, 8.438, 11.956], [5.368, 9.921, 8.022], [3.539, 6.668, 16.093], [9.52, 0.308, 10.213], [10.126, 5.968, 10.806], [0.792, 3.009, 8.843], [7.914, 2.068, 6.568], [8.447, 5.785, 8.702], [2.76, 0.124, 5.828], [0.438, 2.083, 6.058], [8.846, 6.6, 10.037], [2.792, 8.955, 5.415], [1.526, 5.285, 12.32], [9.212, 8.151, 9.68], [0.003, 5.733, 12.358], [7.701, 6.525, 11.187], [0.871, 8.985, 10.95], [0.823, 3.657, 5.673], [4.836, 7.791, 11.537], [6.036, 1.024, 10.045], [8.826, 9.077, 12.047], [7.958, 2.314, 11.179], [1.736, 1.937, 11.456], [3.788, 9.513, 8.216], [1.086, 4.467, 8.124], [6.609, 2.054, 5.563], [2.963, 7.455, 6.246], [4.686, 7.148, 10.029], [4.731, 3.863, 5.938], [5.954, 7.731, 16.403], [4.614, 5.524, 9.776], [4.02, 1.155, 5.41], [2.914, 4.531, 12.228], [10.438, 7.087, 13.303], [6.085, 8.796, 11.715], [8.201, 5.135, 7.245], [9.337, 1.757, 5.815], [6.716, 5.608, 6.676], [0.154, 1.981, 11.844], [8.079, 3.522, 7.273], [2.84, 0.066, 7.447], [6.01, 0.874, 8.438], [5.969, 4.846, 10.365], [5.057, 2.26, 6.096], [9.622, 5.495, 6.475], [9.439, 1.866, 10.739], [6.55, 1.539, 11.521], [3.342, 8.028, 7.723], [1.396, 0.926, 5.368], [5.08, 5.308, 6.663], [2.432, 9.47, 11.088], [5.887, 1.356, 16.42], [7.493, 1.018, 7.759], [2.329, 0.466, 11.693], [5.344, 6.494, 12.386], [1.676, 6.366, 6.262], [3.467, 4.892, 10.747], [7.329, 9.329, 12.643], [9.855, 2.94, 9.589], [4.261, 6.503, 5.865], [3.295, 9.629, 9.74], [7.654, 4.622, 15.47], [0.707, 5.04, 6.612], [9.762, 9.279, 10.732], [0.707, 1.94, 7.64], [3.726, 4.877, 13.595], [5.08, 1.998, 7.709], [7.023, 0.398, 12.564], [9.084, 4.705, 23.093], [5.597, 2.317, 21.099], [5.792, 2.017, 14.929], [3.832, 2.119, 24.198], [7.332, 2.12, 24.2], [8.236, 2.403, 13.977], [5.581, 6.068, 24.574], [1.233, 9.389, 17.433], [3.581, 5.496, 18.584], [1.048, 8.454, 15.645], [2.064, 0.281, 18.83], [8.661, 9.212, 19.153], [0.328, 8.842, 22.817], [9.085, 3.263, 24.622], [3.832, 8.841, 22.814], [3.369, 2.817, 15.166], [9.514, 9.964, 20.935], [3.836, 6.12, 22.615], [7.302, 3.633, 19.54], [0.588, 5.503, 18.982], [7.326, 8.84, 22.816], [9.077, 9.954, 23.1], [7.33, 6.121, 22.615], [9.078, 0.82, 24.573], [2.033, 4.769, 21.004], [0.2, 6.831, 20.358], [5.58, 9.958, 23.103], [7.337, 3.591, 22.807], [2.081, 3.261, 24.616], [0.416, 3.699, 20.161], [7.356, 0.179, 19.509], [7.054, 4.246, 17.331], [5.549, 5.222, 20.989], [0.333, 6.122, 22.614], [5.585, 4.708, 23.092], [5.581, 0.823, 24.579], [0.329, 7.364, 24.203], [2.201, 7.427, 20.588], [3.831, 7.366, 24.203], [1.231, 0.824, 16.453], [9.076, 8.509, 24.628], [8.616, 7.35, 20.075], [0.133, 4.74, 17.023], [1.656, 2.134, 20.769], [7.388, 5.549, 20.193], [0.331, 2.118, 24.197], [2.08, 6.066, 24.57], [3.835, 3.59, 22.805], [2.08, 0.819, 24.57], [0.328, 0.871, 22.614], [6.366, 10.31, 16.258], [7.413, 1.858, 20.517], [7.327, 7.365, 24.204], [9.766, 6.486, 16.06], [2.728, 2.16, 17.33], [2.08, 9.953, 23.098], [3.223, 9.081, 19.746], [3.669, 5.955, 20.491], [3.532, 2.757, 18.992], [9.341, 4.947, 20.929], [0.499, 2.869, 18.304], [9.565, 2.123, 20.552], [3.838, 0.871, 22.616], [2.08, 8.508, 24.626], [3.843, 1.699, 20.601], [8.852, 4.787, 17.908], [7.328, 0.871, 22.617], [0.333, 3.591, 22.803], [5.578, 8.512, 24.632], [2.084, 4.705, 23.092], [9.081, 6.068, 24.572], [5.583, 3.265, 24.618], [4.661, 7.588, 19.521], [3.962, 0.494, 13.866], [9.645, 4.623, 13.13], [1.429, 5.619, 15.15], [8.202, 3.972, 13.966], [2.203, 4.104, 16.863], [6.945, 4.494, 12.825], [8.272, 8.642, 17.225], [0.234, 8.373, 18.904], [4.566, 10.386, 20.283], [5.334, 2.316, 12.266], [7.126, 8.842, 15.958], [5.058, 4.789, 16.53], [6.415, 5.95, 18.41], [1.866, 9.997, 21.075], [0.43, 6.997, 14.994], [4.649, 6.696, 17.653], [6.984, 2.225, 17.223], [4.416, 1.994, 13.844], [2.667, 2.902, 12.397], [9.04, 0.35, 15.85], [10.011, 0.285, 18.481], [9.997, 3.184, 15.908], [9.973, 1.503, 16.777], [4.43, 1.202, 17.054], [2.98, 8.539, 17.812], [0.474, 0.653, 20.327], [3.406, 4.838, 15.504]]}, "structure_after_r2SCAN": {"cell_angstrom": [10.5, 10.5, 30.0], "elements": "O O Si O O O O O O Si Si O Si Si Si O O O Si O O O Si O O O Si Si O O Si O O O Si O Si O O Si O O O O O Si O Si O Si Si O O Si Si Si O O O O O Si O O O O Si Si O O O O Hf O O Hf Hf O O Hf O O O Hf O O O O O O O O O Hf O O O Hf Hf O O Hf O Hf O O Hf O Hf O Hf O O O Hf O Hf Hf O O O O O Hf Hf O Hf Hf Hf Hf O O O O O O Hf O O O O Hf O O O O O O V O O O O O O V O O O V Ta O V O O O O Ta O O Ta Ta", "tags": "0111101110000010111110111110000101101110001000100110001101101110110101012112212111112221121122221122211112222121211112222211211211111122112222221111111111111111111111111111", "positions_angstrom": [[4.499, 5.243, 8.192], [1.896, 2.504, 9.924], [6.642, 5.63, 11.685], [7.53, 8.76, 14.045], [3.444, 8.468, 11.963], [5.368, 9.921, 8.022], [3.772, 6.833, 15.898], [9.616, 0.352, 10.079], [10.236, 6.01, 10.672], [0.792, 3.009, 8.843], [7.914, 2.068, 6.568], [8.447, 5.785, 8.702], [2.76, 0.124, 5.828], [0.438, 2.083, 6.058], [8.923, 6.647, 9.97], [2.792, 8.955, 5.415], [1.672, 5.394, 12.183], [9.288, 8.189, 9.581], [0.136, 5.8, 12.217], [7.827, 6.609, 11.168], [0.929, 9.018, 10.888], [0.823, 3.657, 5.673], [4.893, 7.822, 11.517], [6.034, 1.017, 10.039], [8.878, 9.194, 11.916], [7.992, 2.285, 11.13], [1.754, 1.93, 11.449], [3.788, 9.513, 8.216], [1.086, 4.467, 8.124], [6.609, 2.054, 5.563], [2.963, 7.455, 6.246], [4.685, 7.155, 10.031], [4.731, 3.863, 5.938], [6.162, 7.926, 16.282], [4.689, 5.536, 9.755], [4.02, 1.155, 5.41], [2.992, 4.521, 12.142], [10.539, 7.174, 13.127], [6.145, 8.836, 11.623], [8.201, 5.135, 7.245], [9.337, 1.757, 5.815], [6.716, 5.608, 6.676], [0.172, 1.952, 11.827], [8.079, 3.522, 7.273], [2.84, 0.066, 7.447], [6.01, 0.874, 8.438], [6.087, 4.939, 10.317], [5.057, 2.26, 6.096], [9.622, 5.495, 6.475], [9.478, 1.869, 10.698], [6.572, 1.565, 11.484], [3.342, 8.028, 7.723], [1.396, 0.926, 5.368], [5.08, 5.308, 6.663], [2.484, 9.487, 11.089], [6.049, 1.492, 16.29], [7.493, 1.018, 7.759], [2.378, 0.477, 11.707], [5.469, 6.552, 12.367], [1.676, 6.366, 6.262], [3.586, 4.789, 10.674], [7.392, 9.384, 12.531], [9.867, 2.994, 9.595], [4.261, 6.503, 5.865], [3.345, 9.651, 9.746], [7.844, 4.691, 15.342], [0.707, 5.04, 6.612], [9.838, 9.33, 10.617], [0.707, 1.94, 7.64], [3.86, 4.881, 13.463], [5.08, 1.998, 7.709], [6.999, 0.437, 12.562], [9.32, 4.914, 22.872], [5.816, 2.478, 20.88], [5.932, 2.196, 14.82], [4.068, 2.327, 23.978], [7.568, 2.328, 23.98], [8.406, 2.453, 13.863], [5.817, 6.276, 24.353], [1.402, 9.57, 17.166], [3.79, 5.667, 18.393], [1.175, 8.641, 15.387], [2.231, 0.497, 18.605], [8.885, 9.403, 18.961], [0.564, 9.05, 22.596], [9.321, 3.471, 24.402], [4.068, 9.049, 22.593], [3.514, 2.936, 15.106], [9.764, 10.155, 20.72], [4.072, 6.328, 22.394], [7.514, 3.827, 19.372], [0.796, 5.691, 18.752], [7.562, 9.048, 22.595], [9.312, 10.162, 22.88], [7.566, 6.329, 22.394], [9.313, 1.028, 24.352], [2.249, 4.985, 20.782], [0.436, 7.018, 20.136], [5.816, 10.166, 22.882], [7.572, 3.799, 22.586], [2.317, 3.469, 24.396], [0.642, 3.892, 19.941], [7.578, 0.35, 19.331], [7.235, 4.372, 17.206], [5.773, 5.426, 20.78], [0.568, 6.33, 22.393], [5.82, 4.916, 22.871], [5.816, 1.031, 24.359], [0.565, 7.573, 23.982], [2.423, 7.63, 20.368], [4.066, 7.574, 23.982], [1.441, 0.992, 16.215], [9.312, 8.717, 24.407], [8.847, 7.537, 19.865], [0.314, 4.908, 16.814], [1.879, 2.338, 20.558], [7.624, 5.747, 20.006], [0.566, 2.326, 23.976], [2.316, 6.274, 24.349], [4.07, 3.798, 22.584], [2.316, 1.027, 24.349], [0.564, 1.079, 22.393], [6.61, 10.482, 16.041], [7.638, 2.039, 20.317], [7.562, 7.573, 23.984], [9.937, 6.625, 15.895], [2.906, 2.32, 17.166], [2.316, 10.161, 22.877], [3.402, 9.276, 19.488], [3.892, 6.163, 20.28], [3.77, 2.956, 18.785], [9.578, 5.144, 20.719], [0.736, 3.007, 18.104], [9.786, 2.32, 20.334], [4.074, 1.079, 22.395], [2.316, 8.716, 24.405], [4.061, 1.872, 20.381], [9.064, 4.879, 17.73], [7.563, 1.079, 22.396], [0.568, 3.799, 22.582], [5.813, 8.72, 24.411], [2.32, 4.913, 22.871], [9.316, 6.276, 24.351], [5.819, 3.473, 24.397], [4.858, 7.789, 19.276], [4.084, 0.6, 13.857], [9.81, 4.674, 12.993], [1.634, 5.825, 14.968], [8.378, 4.024, 13.85], [2.384, 4.301, 16.71], [7.095, 4.535, 12.737], [8.528, 8.816, 17.026], [0.461, 8.584, 18.708], [4.761, 10.559, 20.04], [5.379, 2.411, 12.185], [7.346, 8.995, 15.798], [5.264, 4.936, 16.362], [6.639, 6.122, 18.229], [2.105, 10.215, 20.851], [0.579, 7.155, 14.802], [4.886, 6.841, 17.462], [7.138, 2.345, 17.122], [4.52, 2.104, 13.783], [2.665, 2.921, 12.384], [9.283, 0.487, 15.612], [10.198, 0.476, 18.249], [10.226, 3.351, 15.68], [10.185, 1.659, 16.537], [4.599, 1.288, 16.921], [3.131, 8.761, 17.559], [0.705, 0.855, 20.088], [3.586, 4.999, 15.371]]}, "run_times": ["melt and quench of 2 cells with the learned potential PET-MAD, 64 runs (172 atoms): 1,992 to 7,139 s each on 4 vCPUs (AMD EPYC, Intel Xeon).", "r²SCAN relaxation, 128 runs (172 atoms): 123 to 1,000 s each on 16 vCPUs (AMD EPYC, Intel Xeon).", "HSE06 single point, 4 runs (172 atoms): 624 to 1,039 s each on 16 vCPUs (AMD EPYC, Intel Xeon)."]}